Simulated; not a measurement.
{"formula": "Mg3AgSn2", "space_group": "P4/mmm", "property": "relaxed structure and formation energy", "method": {"name": "r²SCAN", "program": "dft", "known_error": "On alloys and other crystals with few anions or none in our tests, it missed measured formation enthalpies by 0.05 eV per atom and volumes by 1.5% on average. Its competing phases and elements may have used any of our builds. Put on one zero, their energies agreed within 0.13 meV per atom in nine of ten, but about one magnetic run in fifty ended in another state."}, "notes": ["A learned potential took the relaxation's first steps, and DFT finished it. No distortion of lower symmetry was looked for, except any that an order of spins or orbitals brings, so the crystal may be unstable against one.", "The values with spin–orbit coupling rest on a further run, with no atom moved. All the others leave it out.", "The hull is built from a list of measured and predicted phases of these elements, in the same method. Most of those were relaxed by a learned potential and then loosely by DFT, which in a few left the potential's cell as it was.", "In our tests the cohesive energies of 22 transition metals missed by 0.4 eV per atom on average, and a compound carries its elements' errors in proportion.", "The states at the Fermi level are averaged over about 0.1 eV.", "A label such as Mg1 counts that element's sites, in the structure's order.", "The formation energy is relative to hcp Mg, fcc Ag and grey Sn.", "Our list of phases has no other structure of this formula, so none was compared.", "r²SCAN puts grey tin, the reference for Sn, about 0.1 eV per atom too far below white tin, the metal (against the real difference in Mehl et al., arXiv:2010.07168). So a metal's formation energy can be about 0.1 eV too high for each Sn atom, as our fit to measured intermetallics also finds, with a wide scatter. That changes its energy above the hull only where elemental Sn is a competing phase."], "values": {"formation_energy_eV_per_atom": -0.098, "energy_above_hull_meV_per_atom": 108, "cohesive_energy_eV_per_atom": 2.52, "band_gap_eV": 0.0, "states_at_fermi_level_per_eV_per_atom": 0.41, "unenhanced_sommerfeld_coefficient_mJ_per_K2_per_mol_of_atoms": 0.96, "density_g_per_cm3": 5.33, "volume_Å3_per_atom": 21.73, "magnetic_order": "none", "formation_energy_with_spin_orbit_eV_per_atom": -0.098, "band_gap_with_spin_orbit_eV": 0.0, "states_at_fermi_level_with_spin_orbit_per_eV_per_atom": 0.41, "dimensions_of_bonding": 3, "is_polar": false, "nearest_neighbours_Å": {"Mg–Ag": 2.86, "Mg–Sn": 3.18}, "neighbours": {"Mg1": "8 Sn at 3.18 Å and 4 Mg at 3.30 Å", "Mg2": "4 Ag at 2.86 Å, 4 Sn at 3.19 Å and 5 Mg (4 at 3.30 and 1 at 3.32 Å)", "Ag": "8 Mg at 2.86 Å and 4 Ag at 3.30 Å [distorted cuboctahedron]", "Sn": "8 Mg (4 at 3.18 and 4 at 3.19 Å) and 4 Sn at 3.30 Å [cuboctahedron]"}, "shortest_distances_of_other_pairs_Å": {"Ag–Sn": 3.83}, "lowest_mixture_of_other_formulas": [{"formula": "Mg2Sn", "space_group": "Fm-3m", "share_of_atoms": 0.5, "formation_energy_eV_per_atom": -0.26, "structure_is_from": "the Materials Project"}, {"formula": "MgAgSn", "space_group": "F-43m", "share_of_atoms": 0.5, "formation_energy_eV_per_atom": -0.153, "structure_is_by_analogy": true}], "energy_above_that_mixture_meV_per_atom": 108}, "structure": {"cell": {"a": 3.298, "c": 11.981}, "sites": [["Mg", "1a", 0, 0, 0], ["Mg", "2g", 0, 0, 0.3616], ["Ag", "1d", 0.5, 0.5, 0.5], ["Sn", "2h", 0.5, 0.5, 0.1804]], "relaxed_in": "r²SCAN", "before_relaxation": {"source": "a calculated one from the Alexandria database", "space_group": "P4/mmm", "cell": {"a": 3.349, "c": 11.896}, "sites": [["Mg", "1a", 0, 0, 0], ["Mg", "2g", 0, 0, 0.3617], ["Ag", "1d", 0.5, 0.5, 0.5], ["Sn", "2h", 0.5, 0.5, 0.1818]]}}, "notes_on_the_results": {"notes": ["The relaxed crystal is itself among the listed phases, one from Alexandria.", "No moments survive from a start with parallel spins."]}, "run_times": {"relaxation_and_ground_state": ["The learned potential PET-MAD, first guess at the structure, which DFT may not use (6 atoms): 14 s on 4 vCPUs (AMD EPYC).", "r²SCAN single point, 4 runs (6 atoms): from 7 s (64 k-points, spin-polarised) to 17 s (256 k-points, spin-polarised, light settings) on 4 vCPUs (AMD EPYC), summing to 46 s.", "r²SCAN relaxation (6 atoms, 288 k-points, 5 steps): 12 s on 4 vCPUs (AMD EPYC).", "r²SCAN single point with band energies (6 atoms, 324 k-points, bands at 164 k-points): 11 s on 4 vCPUs (AMD EPYC).", "r²SCAN single point with density of states (6 atoms, 243 k-points, 1,944-point k-mesh for the density of states): 12 s on 4 vCPUs (AMD EPYC).", "r²SCAN+SOC single point with density of states (6 atoms, 243 k-points, 1,944-point k-mesh for the density of states): 18 s on 16 vCPUs (AMD EPYC).", "Together these used 11 vCPU-minutes."]}}